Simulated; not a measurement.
{"material": "Cd(0001) on WC-ended W₂C(110) (ζ-Fe₂N structure)", "family": "metal films on conducting carbides and nitrides", "design": {"metal": "Cd(0001)", "substrate": "W2C(110):WC"}, "interface": "Cd(0001) on WC-ended W₂C(110) (ζ-Fe₂N structure)", "metal_structure": "hcp", "model": "A clean film on a clean face, at 0 K. It is strained to a common cell with at least six of its atoms to a layer, and never to a smaller one or a multiple of that, even where the two lattices match, so it usually meets the face at many different sites. The work of adhesion is the work to part them, or twice the metal's surface energy if that is less. The contact angle follows from it by the Young–Dupré equation.", "method": "r²SCAN+rVV10 with PAW at 450 eV, in the DFT code. The learned potential PET-MAD searched for the face's reconstruction and the film's placing, and DFT relaxed the lowest that it found, with the ceramic's lower half held and the film's outer layers rigid. There is no dipole correction. Each material's crystal and surface energy, and an insulator's band edges, were calculated once beforehand, and aren't among this design's timed runs.", "check_against_measurements": {"summary": "The work of adhesion was compared with published wetting, mostly read at second hand (Samsonov 1980, Xiao 1996, Nicholas 1998, Frage 2002, and others). Nearly all is of liquid drops, whose works were divided by 0.78, the median ratio of the liquids' measured tensions to the calculated surface energies. Only six pairs on these crystals were scored, too few for a verdict. Changes between Ag, Cu, Co and Ni on TiN were 0.89 J/m² off, against 1.68 for predicting none. The one change of substrate was 2.7 J/m² off, against a single doubtful angle for Co on ZrN, so the least change is supported only for a change of metal. On TiN and TiC, Ag, Cu, Co and Sn came out 0.5 to 1.2 J/m² too high. Pairs that reacted in the laboratory or were disputed were left out, though some are allowed here, such as Co on TiC. The angle was not scored, and the height is unchecked. Those six are all on the rock salt structure. Two that were found later, Cu on Mo₂C and Ag on Ti₂SnC, were missed by 0.1 and 0.2 J/m². The second was calculated to wet fully, so its value is just twice silver's surface energy. The other structures are unchecked, as are films of Sb, Bi and compounds.", "properties": {"work of adhesion": {"bar": "missed, with an error in a change of 1.30 J/m² where at most 0.45 was allowed, on 4 independent changes where 8 were needed", "least_change_taken_as_resolved": "1.5 J/m²"}}}, "warnings": ["This face's ending names its highest atoms, or an ionic crystal's highest cation, which needn't make up its whole outer plane."], "caution": "Some of these results are doubtful; see the notes after them.", "work_of_adhesion_J_per_m2": 0.92, "work_to_part_J_per_m2": 2.07, "work_to_part_before_sides_relax_J_per_m2": 2.94, "work_to_part_by_PET_MAD_J_per_m2": 1.63, "given_back_as_sides_relax_J_per_m2": {"film": 0.68, "ceramic": 0.18}, "contact_angle_degrees": 0, "metal_surface_energy_J_per_m2": 0.46, "ceramic_surface_energy_mean_of_both_faces_J_per_m2": 3.34, "first_layer_above_highest_ceramic_atom_angstrom": 1.87, "first_layer_to_nearest_ceramic_atom": {"Cd–W": {"least_angstrom": 2.86, "mean_angstrom": 2.99, "film_atoms": 10, "film_atoms_near_the_least": 8, "near_means_within_angstrom": 0.35}, "Cd–C": {"least_angstrom": 2.33, "mean_angstrom": 2.71, "film_atoms": 10, "film_atoms_near_the_least": 6, "near_means_within_angstrom": 0.35}}, "in_the_top_angstrom_of_a_cell_of_the_bare_face": "2 C and 2 W", "area_angstrom2": 79.8, "film_principal_strains": [0.0346, 0.0103], "angle_as_laid_between_film_shortest_in_plane_bond_and_face_shortest_repeat_degrees": 30.6, "k_mesh": [5, 2, 1], "crystals": ["W₂C is indexed in Pbcn, with a = 4.710 Å, b = 6.064 Å, c = 5.195 Å, as DFT relaxed it. It started from the Materials Project's entry mp-2034, which PET-MAD relaxed first."], "structure_relaxed_by_PET_MAD": {"cell_angstrom": [[0.0, 5.195, 0.0], [-15.358, 0.0, 0.0], [0.0, 0.0, 31.808]], "elements": ["W", "W", "W", "W", "C", "C", "C", "C", "C", "C", "C", "C", "W", "W", "W", "W", "W", "W", "W", "W", "W", "W", "W", "W", "W", "W", "W", "W", "C", "C", "C", "C", "C", "C", "C", "C", "W", "W", "W", "W", "W", "W", "W", "W", "W", "W", "W", "W", "W", "W", "W", "W", "C", "C", "C", "C", "C", "C", "C", "C", "W", "W", "W", "W", "W", "W", "W", "W", "W", "W", "W", "W", "Cd", "Cd", "Cd", "Cd", "Cd", "Cd", "Cd", "Cd", "Cd", "Cd", "Cd", "Cd", "Cd", "Cd", "Cd", "Cd", "Cd", "Cd", "Cd", "Cd", "Cd", "Cd", "Cd", "Cd", "Cd", "Cd", "Cd", "Cd", "Cd", "Cd", "Cd", "Cd", "Cd", "Cd", "Cd", "Cd", "Cd", "Cd", "Cd", "Cd"], "positions_angstrom": [[-4.642, 2.018, 5.8], [-12.321, 2.018, 5.8], [-0.802, 0.579, 5.801], [-8.481, 0.579, 5.801], [-6.541, 1.214, 5.5], [-14.22, 1.214, 5.5], [-2.702, 1.382, 5.501], [-10.38, 1.382, 5.501], [-4.028, 3.89, 6.342], [-11.707, 3.89, 6.342], [-0.188, 3.902, 6.342], [-7.867, 3.902, 6.342], [-5.946, 4.73, 6.638], [-13.625, 4.73, 6.638], [-2.106, 3.062, 6.638], [-9.785, 3.062, 6.638], [-3.294, 0.368, 7.41], [-10.972, 0.368, 7.41], [-7.132, 2.228, 7.411], [-14.811, 2.228, 7.411], [-4.407, 3.017, 8.35], [-12.086, 3.017, 8.35], [-0.568, 4.775, 8.35], [-8.247, 4.775, 8.35], [-5.637, 0.405, 9.237], [-13.316, 0.405, 9.237], [-1.797, 2.193, 9.237], [-9.476, 2.193, 9.237], [-3.704, 1.272, 9.292], [-11.383, 1.272, 9.292], [-7.544, 1.325, 9.292], [-15.223, 1.325, 9.292], [-1.036, 3.896, 10.202], [-8.715, 3.896, 10.202], [-4.876, 3.896, 10.202], [-12.554, 3.896, 10.202], [-2.965, 4.774, 10.249], [-10.644, 4.774, 10.249], [-6.804, 3.019, 10.249], [-14.483, 3.019, 10.249], [-0.293, 0.419, 11.186], [-7.969, 0.418, 11.183], [-4.132, 2.18, 11.183], [-11.807, 2.178, 11.178], [-1.545, 3.025, 12.068], [-9.227, 3.015, 12.059], [-5.384, 4.774, 12.061], [-13.071, 4.769, 12.056], [-2.718, 0.354, 12.995], [-10.391, 0.346, 12.984], [-6.558, 2.246, 12.998], [-14.219, 2.247, 13.013], [-0.782, 1.29, 13.0], [-8.458, 1.275, 13.004], [-4.623, 1.321, 13.002], [-12.299, 1.307, 12.99], [-4.342, 4.021, 15.724], [-12.049, 3.952, 15.767], [-0.515, 3.796, 15.727], [-8.195, 3.772, 15.724], [-15.31, 4.759, 13.919], [-7.632, 4.726, 13.911], [-3.787, 3.059, 13.92], [-11.453, 3.038, 13.905], [-5.204, 0.482, 14.776], [-12.829, 0.411, 14.763], [-1.36, 2.121, 14.783], [-9.047, 2.104, 14.784], [-6.184, 3.06, 15.68], [-13.885, 3.027, 15.595], [-2.337, 4.755, 15.678], [-10.051, 4.702, 15.678], [-1.868, 5.51, 18.534], [-0.402, 8.167, 18.032], [-4.724, 4.848, 18.056], [-3.503, 7.253, 16.846], [-7.409, 5.734, 16.818], [-6.006, 7.544, 18.57], [-10.535, 5.038, 18.51], [-8.823, 8.002, 17.959], [-14.803, 5.741, 16.885], [-11.4, 7.164, 16.846], [-3.231, 6.136, 20.964], [-1.626, 8.689, 20.745], [-6.309, 5.992, 20.929], [-4.665, 8.697, 20.857], [-9.345, 6.196, 20.931], [-7.891, 8.758, 20.655], [-12.469, 6.252, 20.37], [-11.006, 8.722, 20.966], [-0.0, 6.19, 20.857], [-13.864, 8.859, 20.16], [-1.658, 5.226, 23.522], [-0.122, 7.823, 23.522], [-4.73, 5.226, 23.522], [-3.194, 7.823, 23.522], [-7.801, 5.226, 23.522], [-6.265, 7.823, 23.522], [-10.873, 5.226, 23.522], [-9.337, 7.823, 23.522], [-13.944, 5.226, 23.522], [-12.408, 7.823, 23.522], [-3.194, 6.091, 26.308], [-1.658, 8.689, 26.308], [-6.265, 6.091, 26.308], [-4.73, 8.689, 26.308], [-9.337, 6.091, 26.308], [-7.801, 8.689, 26.308], [-12.408, 6.091, 26.308], [-10.873, 8.689, 26.308], [-0.122, 6.091, 26.308], [-13.944, 8.689, 26.308]]}, "structure_relaxed_by_DFT": {"cell_angstrom": [[0.0, 5.195, 0.0], [-15.358, 0.0, 0.0], [0.0, 0.0, 31.808]], "elements": ["W", "W", "W", "W", "C", "C", "C", "C", "C", "C", "C", "C", "W", "W", "W", "W", "W", "W", "W", "W", "W", "W", "W", "W", "W", "W", "W", "W", "C", "C", "C", "C", "C", "C", "C", "C", "W", "W", "W", "W", "W", "W", "W", "W", "W", "W", "W", "W", "W", "W", "W", "W", "C", "C", "C", "C", "C", "C", "C", "C", "W", "W", "W", "W", "W", "W", "W", "W", "W", "W", "W", "W", "Cd", "Cd", "Cd", "Cd", "Cd", "Cd", "Cd", "Cd", "Cd", "Cd", "Cd", "Cd", "Cd", "Cd", "Cd", "Cd", "Cd", "Cd", "Cd", "Cd", "Cd", "Cd", "Cd", "Cd", "Cd", "Cd", "Cd", "Cd", "Cd", "Cd", "Cd", "Cd", "Cd", "Cd", "Cd", "Cd", "Cd", "Cd", "Cd", "Cd"], "positions_angstrom": [[-4.642, 2.018, 5.8], [-12.321, 2.018, 5.8], [-0.802, 0.579, 5.801], [-8.481, 0.579, 5.801], [-6.541, 1.214, 5.5], [-14.22, 1.214, 5.5], [-2.702, 1.382, 5.501], [-10.38, 1.382, 5.501], [-4.028, 3.89, 6.342], [-11.707, 3.89, 6.342], [-0.188, 3.902, 6.342], [-7.867, 3.902, 6.342], [-5.946, 4.73, 6.638], [-13.625, 4.73, 6.638], [-2.106, 3.062, 6.638], [-9.785, 3.062, 6.638], [-3.294, 0.368, 7.41], [-10.972, 0.368, 7.41], [-7.132, 2.228, 7.411], [-14.811, 2.228, 7.411], [-4.407, 3.017, 8.35], [-12.086, 3.017, 8.35], [-0.568, 4.775, 8.35], [-8.247, 4.775, 8.35], [-5.637, 0.405, 9.237], [-13.316, 0.405, 9.237], [-1.797, 2.193, 9.237], [-9.476, 2.193, 9.237], [-3.704, 1.272, 9.292], [-11.383, 1.272, 9.292], [-7.544, 1.325, 9.292], [-15.223, 1.325, 9.292], [-1.036, 3.896, 10.202], [-8.715, 3.896, 10.202], [-4.876, 3.896, 10.202], [-12.554, 3.896, 10.202], [-2.965, 4.774, 10.249], [-10.644, 4.774, 10.249], [-6.804, 3.019, 10.249], [-14.483, 3.019, 10.249], [-0.286, 0.415, 11.163], [-7.969, 0.418, 11.162], [-4.129, 2.185, 11.159], [-11.801, 2.183, 11.161], [-1.578, 3.048, 12.08], [-9.261, 3.041, 12.073], [-5.419, 4.755, 12.078], [-13.101, 4.75, 12.074], [-2.723, 0.391, 12.982], [-10.405, 0.381, 12.982], [-6.569, 2.224, 12.992], [-14.241, 2.224, 12.987], [-0.805, 1.295, 12.966], [-8.488, 1.293, 12.978], [-4.649, 1.318, 12.965], [-12.323, 1.312, 12.965], [-4.336, 4.0, 15.754], [-12.081, 3.968, 15.78], [-0.538, 3.812, 15.758], [-8.2, 3.819, 15.759], [-15.348, 4.724, 13.879], [-7.668, 4.711, 13.866], [-3.83, 3.089, 13.862], [-11.491, 3.077, 13.872], [-5.16, 0.446, 14.744], [-12.83, 0.411, 14.738], [-1.326, 2.18, 14.74], [-9.03, 2.162, 14.752], [-6.189, 3.108, 15.606], [-13.898, 3.053, 15.583], [-2.355, 4.736, 15.607], [-10.057, 4.708, 15.64], [-1.817, 5.409, 18.384], [0.212, 8.228, 18.226], [-4.716, 4.92, 18.044], [-3.442, 7.257, 16.763], [-7.368, 5.781, 16.714], [-6.033, 7.62, 18.46], [-10.819, 4.947, 18.388], [-8.873, 8.003, 17.949], [-14.821, 5.743, 16.8], [-11.355, 7.17, 16.751], [-3.221, 6.123, 20.784], [-1.618, 8.655, 20.648], [-6.274, 5.969, 20.774], [-4.64, 8.679, 20.75], [-9.289, 6.065, 20.771], [-7.826, 8.667, 20.641], [-12.429, 6.179, 20.421], [-10.844, 8.611, 20.804], [-0.021, 6.15, 20.612], [-13.794, 8.794, 20.758], [-1.638, 5.221, 23.319], [-0.103, 7.819, 23.319], [-4.71, 5.221, 23.319], [-3.174, 7.819, 23.319], [-7.781, 5.221, 23.319], [-6.246, 7.819, 23.319], [-10.853, 5.221, 23.319], [-9.317, 7.819, 23.319], [-13.924, 5.221, 23.319], [-12.389, 7.819, 23.319], [-3.174, 6.087, 26.105], [-1.638, 8.685, 26.105], [-6.246, 6.087, 26.105], [-4.71, 8.685, 26.105], [-9.317, 6.087, 26.105], [-7.781, 8.685, 26.105], [-12.389, 6.087, 26.105], [-10.853, 8.685, 26.105], [-0.103, 6.087, 26.105], [-13.924, 8.685, 26.105]]}, "work_of_adhesion_is_capped": "The calculated work to part is larger than the metal's own work of cohesion, so the work of adhesion is the latter. The work to part is the interface's, and a margin of under about 0.1 J/m² doesn't settle which would break first.", "notes_on_the_results": {"warnings": ["The first layer's atoms have moved sideways against one another by 0.6 Å in rms, so that layer has turned or rearranged under the rest of the film, and the results are for that structure. In PET-MAD this placing takes 1.63 J/m² to part, against a median of 1.60 for all 16."]}, "run_times": ["search of a film's placings with PET-MAD (112 atoms): 113 s on 16 vCPUs (AMD EPYC).", "r²SCAN+rVV10 relaxation of a slab, 5 runs (40 to 112 atoms): 135 to 1,528 s each on 16 vCPUs (AMD EPYC, Intel Xeon)."]}